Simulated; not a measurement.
{"formula": "Rb3NaV2O7", "space_group": "C2/m", "property": "refractive index and optical absorption", "method": {"name": "r²SCAN by independent particles, moved to HSE06's gap, without excitons, local fields, phonons or spin–orbit coupling", "program": "dft", "known_error": "In our tests on 54 crystals with direct gaps over 1.2 eV, it missed the refractive index measured below the gap by 3% on average, while Abbe numbers were about a quarter too high, and absorption near the edge was often only half the measured."}, "notes": ["The onsets share the error of HSE06's gap. In our tests on 35 oxides of early transition metals to which it gave over 4 eV, HSE06's gap was always wider than the measured one, mostly an edge of absorption, by 1.0 eV on average.", "Coordinates of k are in the reciprocal axes of the conventional cell.", "The remaining notes are on the crystal's structure and ground state.", "In a chromate or an alkali metal's vanadate, the gap in r²SCAN can be too wide, as four were by 15 to 23% in our tests."], "structure": {"cell": {"a": 10.558, "b": 6.048, "c": 7.227, "beta": 100.07}, "sites": [["Rb", "2a", 0, 0, 0], ["Rb", "4i", 0.318, 0, 0.2938], ["Na", "2c", 0, 0, 0.5], ["V", "4i", 0.378, 0, 0.7872], ["O", "2b", 0, 0.5, 0], ["O", "4i", 0.2284, 0, 0.8362], ["O", "8j", 0.0972, 0.2717, 0.3353]], "relaxed_in": "r²SCAN", "starting_structure": "a calculated one, made by putting other elements into a structure from the Materials Project or the Crystallography Open Database and relaxing it with the learned potential PET-OMat"}, "values": {"refractive_index_at_long_wavelengths": 1.77, "electronic_permittivity": 3.13, "refractive_index_at_589_nm": 1.81, "refractive_index_at_589_nm_by_polarisation": {"at 34° from c": 1.74, "along b": 1.84, "at 24° from a": 1.85}, "birefringence_at_long_wavelengths": 0.102, "birefringence_at_589_nm": 0.109, "abbe_number": 30, "onset_of_direct_absorption_at_1_per_μm_eV": 5.16, "onset_above_band_gap_eV": 0.09, "onset_of_direct_absorption_at_10_per_μm_eV": 5.26, "direct_absorption_at_589_nm_per_μm": 0, "efficiency_of_an_ideal_solar_cell_0.5_μm_thick_by_direct_absorption_percent": 0.0}, "ground_state": {"method": "r²SCAN", "program": "dft", "energy_above_hull_meV_per_atom": 0, "magnetic_order": "none"}, "notes_on_the_results": {"notes": ["Every transition is moved up by 1.23 eV, which makes the least direct gap 5.16 eV, as in HSE06. The band gap in HSE06 is 5.07 eV, and without phonons nothing is absorbed between the two.", "The transition across r²SCAN's least direct gap, at the zone-boundary point k = (0, 0, 0.5), is weak: its Kane energy 2|p|²/m is 0.31 eV, as a mean over polarisations. That is summed over the 2 transitions within about 0.03 eV of the lowest. The first transition at that point whose mean Kane energy is 1 eV or more lies 0.46 eV higher.", "Some polarisation reaches 1 per μm at 5.16 eV, and at 5.29 eV all of them do, a spread of 0.13 eV. The first polarisation lies at 31° from a and the last at 43° from a, 74° apart.", "Up to 12 eV, the mean ε₂, smoothed by 0.1 eV, has 5 peaks, of which the lowest in energy and the most prominent are 4.9 at 5.6 eV, 4.2 at 6.6 eV, 4.4 at 8.3 eV and 5.4 at 9.9 eV."]}, "run_times": {"this_property": ["HSE06 single point with band energies (13 atoms, 3×3×3 k-mesh, bands at 8 k-points): 17 s on 16 vCPUs (Intel Xeon).", "r²SCAN single point with independent-particle optics (13 atoms, 72 k-points, 36-point k-mesh for the optics, 108 bands, k·p interpolation between the k-points): 60 s on 4 vCPUs (Intel Xeon).", "r²SCAN single point with independent-particle optics (13 atoms, 72 k-points, 1 k-point for the optics, 36 empty bands): 22 s on 4 vCPUs (Intel Xeon).", "Together these used 10 vCPU-minutes."]}}